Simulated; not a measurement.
{"formula": "SrPb5S6", "space_group": "C2/m", "property": "Bader charges", "method": {"name": "r²SCAN+rVV10, with Bader's analysis of the density", "program": "our DFT code", "known_error": "In our tests on over 100 crystals, our DFT code's and VASP's mean charges of an element differed by 0.01 e in the median, and by about 0.3 e at most, in perchlorates, where our DFT code's match a calculation with all the electrons."}, "notes": ["A Bader charge is not an oxidation state: in a salt it's usually smaller, and in an alloy it also counts how the atoms share the space.", "Our own script averages the atoms' charges, and gives any maximum of the density on a bond between two like atoms of a non-metal or metalloid to those atoms.", "The values leave out spin–orbit coupling.", "The remaining notes are on the crystal's structure and ground state.", "Without spin–orbit coupling, the gap in r²SCAN+rVV10 of a compound of Pb, Bi or Po can be far wider than the real one, as it is in PbTe and Bi₂Te₃.", "With spin–orbit coupling a gap in r²SCAN+rVV10 is usually too narrow, so it needn't be nearer the real one than the gap without."], "structure": {"cell": {"a": 7.296, "b": 12.637, "c": 7.298, "beta": 109.47}, "sites": [["Sr", "2a", 0, 0, 0], ["Pb", "2d", 0, 0.5, 0.5], ["Pb", "4g", 0, 0.3334, 0], ["Pb", "4h", 0, 0.1668, 0.5], ["S", "4i", 0.2495, 0, 0.7503], ["S", "8j", 0.2493, 0.1665, 0.2491]], "relaxed_in": "r²SCAN+rVV10", "starting_structure": "a calculated one from the Alexandria database"}, "values": {"mean_charges_e": {"Sr": 1.52, "Pb": 1.05, "S": -1.13}, "mean_basin_volumes_Å3": {"Sr": 18.6, "Pb": 24.5, "S": 29.3}}, "ground_state": {"method": "r²SCAN+rVV10", "program": "our DFT code", "energy_above_hull_meV_per_atom": 6, "magnetic_order": "none"}, "run_times": {"this_property": ["Our DFT code, r²SCAN+rVV10 single point with Bader charges (12 atoms, 5×5×5 k-mesh): 14 s on 16 vCPUs (Intel Xeon)."]}}